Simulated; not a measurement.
{"formula": "LiTaO3", "space_group": "Pnma", "property": "point defect", "of": {"defect": "C on O's site", "site": ["O", "8d", 0.2022, 0.6023, 0.7068]}, "method": {"name": "HSE06 supercell at one k-point, with the atoms held where r²SCAN left them after a search in PBEsol, and corrected for its size", "program": "VASP 6.6.1, with our DFT code for the band gap and the permittivities, and pydefect 0.10.1 for the correction"}, "notes": ["VASP then ran HSE06 on seven of the defect's structures and on the perfect cell, with the atoms held. Those are the states that were stable in r²SCAN or might become so, and the hybrid hasn't tested any other charge. The valence-band top is the perfect cell's highest level, moved by r²SCAN's step from its k-point to the true top, and the gap of 4.2 eV is HSE06's by our DFT code. These values leave out spin–orbit coupling, which hardly changes the ground state's gap.", "In such a compound of Ta, HSE06's gap may be too wide as well as too narrow, and the levels' depths err with it.", "The remaining notes are on the crystal's structure and ground state.", "In a wide-gap oxide of Ti, V, Nb, Ta, Mo or W, the gap in r²SCAN is typically 0 to 15% below the measured edge of absorption, by our tests."], "caution": "Some of these results are doubtful; see the notes after them.", "values": {"host_band_gap_eV": 4.24, "stable_charges": null, "transition_levels": [{"charges": "+4/-1", "above_valence_band_eV": null, "below_conduction_band_eV": null}, {"charges": "-1/-2", "above_valence_band_eV": 3.03, "below_conduction_band_eV": 1.21}]}, "structure": {"cell": {"a": 5.076, "b": 8.499, "c": 4.702}, "sites": [["Li", "4a", 0, 0, 0], ["Ta", "4c", 0.0564, 0.25, 0.4431], ["O", "4c", 0.3917, 0.25, 0.6924], ["O", "8d", 0.2022, 0.6023, 0.7068]], "relaxed_in": "r²SCAN", "starting_structure": "a calculated one from the Materials Project"}, "ground_state": {"method": "r²SCAN", "program": "our DFT code", "energy_above_hull_meV_per_atom": 111, "magnetic_order": "none"}, "notes_on_the_results": {"notes": ["Charges from +4 to −2 were calculated, in a supercell of 80 atoms whose images lie 9.9 Å apart. There, at one mean-value k-point, away from Γ, VASP relaxed 24 defect structures with PBEsol, and then, with r²SCAN, the best at each charge that the defect held. A relaxation stops, often at its first step in the second functional, once it is predicted to gain under 4 meV more in the first or 8 meV in the second, and that gain is counted. One that runs out of steps may have up to 50 meV left. The size correction (after Kumagai and Oba) uses a static permittivity of 19 to 76 by axis. Of two sites it is on the one that is lowest at a charge of −2, by 0.29 eV in PBEsol. Its other charges were started only there, and on another site its levels may differ.", "The study in r²SCAN has these doubts. The closed shell at a charge of 0 came out unstable beside a stable open one, from whose structure it wasn't started. So a lower form or spin of it may have been missed, and its energy and levels aren't settled. That charge may be the lowest in mid-gap, so the energy there isn't settled. The hybrid ran only on its structures, so a level beside a charge of 0 isn't settled here either.", "As the Fermi level rises through the gap, the defect's charge seems to go from +4 to −1, then −2. (+4/−1) isn't settled, and came out 3.00 eV above the valence-band top and 1.24 eV below the conduction-band bottom. It takes more than one electron at once (negative U), and there the charge +3 lies 0.70 eV higher, +2 lies 0.21 eV higher, +1 lies 0.48 eV higher and 0 lies 0.26 eV higher. (−1/−2) lies 3.03 eV above the valence-band top and 1.21 eV below the conduction-band bottom.", "Counting from the valence-band top, the study from r²SCAN's energies, in the same gap, has (+4/−1) at 2.85 eV; (−1/−2) at 3.10 eV. Not all of that study's levels are settled.", "At a charge of −2, it has 2 Ta at 1.93 to 1.99 Å and 2 Li at 2.00 to 2.04 Å, where O had 2 Li at 1.93 to 2.00 Å and 2 Ta at 1.95 to 2.08 Å. At a charge of −1, with one unpaired electron and 60% of the atoms' spin on one C, it has 2 Ta at 2.02 to 2.17 Å and 2 Li at 2.03 to 2.11 Å, where O had 2 Li at 1.93 to 2.00 Å and 2 Ta at 1.95 to 2.08 Å. At a charge of +4, it has 2 O at 1.29 Å, where O had 2 Li at 1.93 to 2.00 Å and 2 Ta at 1.95 to 2.08 Å (of which 2 Li are now 2.68 to 3.10 Å away and 2 Ta are now 3.13 to 4.38 Å away), and lies 2.1 Å off the site, and one O atom has moved 1.4 Å towards the defect's site.", "At a charge of +4, HSE06 leaves a force of 0.8 eV/Å, net of any in the perfect cell, on an atom, so that state might gain up to some tenths of an eV by relaxing.", "No charge more positive than +4 was calculated, though it may reach one, so a level may be missing. At a charge of +4 it has moved so far that it is really an interstitial beside a vacancy. Only the nearest neighbours are listed, so longer bonds may be left out.", "The remaining notes are on the crystal's structure and ground state.", "The crystal lies 111 meV per atom above another structure of this formula, a measured one (COD 2101846) in space group R3c."], "on_the_method": {"known_error": "Only two deep acceptors' levels were checked, which were 0.06 and 0.13 eV deeper than measured."}}, "run_times": {"this_property": ["Our DFT code, r²SCAN single point (20 atoms, 48 k-points): 11 s on 4 vCPUs (AMD EPYC).", "Our DFT code, HSE06 single point (20 atoms, 32 k-points): 26 s on 16 vCPUs (AMD EPYC).", "Our DFT code, r²SCAN single point with band energies (20 atoms, 108 k-points, bands at 4 k-points): 16 s on 4 vCPUs (Intel Xeon Platinum 8488C).", "Our DFT code, r²SCAN DFPT Γ-point phonons, permittivity and Born charges with their ground state (20 atoms, 48 k-points, 192-point k-mesh for the field's response in a reduced basis): 4.0 min on 16 vCPUs (AMD EPYC).", "pydefect, finite-size charge corrections, 32 runs: 2 to 3 s each on 4 vCPUs (AMD EPYC), summing to 74 s.", "Its runs, timed or not, include those on the perfect crystal, and the semilocal search for the defect's structures."]}}